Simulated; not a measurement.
{"formula": "Ta5Si3", "space_group": "I4/mcm", "property": "optical response and colour of a metal", "method": {"name": "r²SCAN", "program": "dft", "known_error": "In our tests on 21 metals, its reflectance near 633 nm missed the measured one by 4 percentage points in the median, but by 19 to 28 in copper, TiN and AuAl₂, and in an earlier test by 38 in VN."}, "notes": ["The spectrum is that of independent particles, without local fields or spin–orbit coupling. The free electrons' damping isn't calculated, but taken as 0.1 eV. The transitions between bands are smeared by 0.1 eV, and their lifetimes, which would smooth peaks and dips, are left out.", "A reflectance is a flat surface's at normal incidence, and the colour is that of its mirror reflection in daylight. They and ε are means over polarisations. The film is free-standing and has that mean ε, and the sunlight is AM1.5G. The sphere is far smaller than the wavelength, and a value for a range is a mean over photon energy.", "The lowest plasmon is taken as the first energy at which ε₁ rises through zero with an ε₂ under 2, or under 5 if that zero is sharp. The strongest peak of energy loss can lie far higher. Over 8 eV ε₁ often grazes zero, so the plasmon can be many eV wide, and another zero could have counted. Its energy hasn't been tested against measurement."], "caution": "The crystal's structure or ground state is in some doubt; see the notes after the results.", "structure": {"cell": {"a": 6.526, "c": 11.865}, "sites": [["Ta", "4c", 0, 0, 0], ["Ta", "16l", 0.1651, 0.6651, 0.1499], ["Si", "4a", 0, 0, 0.25], ["Si", "8h", 0.3703, 0.8703, 0]], "relaxed_in": "r²SCAN", "starting_structure": "a measured one from the Crystallography Open Database"}, "values": {"unscreened_plasma_energy_of_free_electrons_eV": 4.01, "least_unscreened_plasma_energy_over_polarisations_eV": 3.95, "polarisation_of_plasmon_and_onset": "none, as they are those of the mean ε", "lowest_plasmon_eV": 21.42, "interband_onset_eV": null, "reflectance_percent": {"450 nm": 46, "550 nm": 51, "633 nm": 53, "650 nm": 53}, "permittivity_at_633_nm": {"ε1": 1.1, "ε2": 20}, "interband_ε2": {"0.5 eV": 67, "0.75 eV": 46, "1 eV": 35, "1.25 eV": 32, "1.5 eV": 25, "2 eV": 20, "3 eV": 14, "5 eV": 12}, "colour_CIELAB": {"L*": 77, "a*": 0, "b*": 5, "C*": 5}, "sunlight_absorbed_by_an_opaque_piece_percent": 43, "daylight_through_a_10_nm_film_percent": 24, "width_of_hyperbolic_range_eV": 0.0, "absorption_of_a_small_sphere_in_water_um2_per_um3": {"400 to 700 nm": 15, "700 to 1350 nm": 5.2}, "mean_interband_ε2_from_800_to_2500_nm": 39}, "ground_state": {"method": "r²SCAN", "program": "dft", "energy_above_hull_meV_per_atom": 0, "magnetic_order": "none"}, "notes_on_the_results": {"notes": ["The free electrons' plasma energy is 4.01 eV (4.0 across c and 4.1 along c). The mean ε₁ first rises through zero at 1.78 eV, but with an ε₂ of 21 that is too damped to count as a plasmon. The lowest zero that is sharp, or has little loss, is the plasmon at 21.42 eV.", "The mean ε₂ of the transitions between bands is already over 1 at 0.3 eV, the lowest energy that is looked at, so no onset is given. A clear window, in which it stays under 1 just above the plasmon, is looked for only where the plasmon lies under 5 eV.", "The absorption of a small sphere of it in water has no strong, clear peak between 0.5 and 5 eV, but rises to 36 μm² per μm³ by 5 eV. The sphere's plasmon needs ε₁ near −3.5 and a small ε₂.", "From 6.48 eV to 6.94 eV, ε₁ is negative for one polarisation and positive for another, and that is the widest of several such stretches. But to count as hyperbolic it has to be larger in size than ε₂ in both, and no such range is 0.05 eV wide. Within that stretch it comes nearest at 6.60 eV, where ε is 0.36 + 9.3i across c and −0.81 + 9.8i along c.", "The remaining notes are on the crystal's structure and ground state.", "Learned potentials relaxed some other structures of this formula and put them higher, and DFT didn't calculate them, so one may still be lower."]}, "run_times": {"this_property": ["r²SCAN single point with independent-particle optics (16 atoms, 245 k-points, 126 empty bands): 24 min on 4 vCPUs (AMD EPYC)."]}}